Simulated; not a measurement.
{"formula": "NdSbO4", "space_group": "P2_1/c", "property": "lattice thermal conductivity", "of": {"temperature_K": 600}, "method": {"name": "the phonons' Boltzmann equation by relaxation times, with three-phonon and isotope scattering, and wave-like tunnelling between branches, on forces from r²SCAN", "program": "Our DFT code and phono3py 4.13, with our own scripts for the force constants", "known_error": "In our tests near 300 K, some in PBEsol, crystals that were too anharmonic for this method or had imaginary modes came out at 0.3 to 4 times the measured value."}, "notes": ["The crystal is taken as perfectly ordered, and any mixing of its elements on one kind of site, as in a solid solution, would usually lower the conductivity, and greatly if their masses differ widely.", "The 4f levels that are held in the core, which scatter phonons in a real crystal, are left out.", "Wavevectors q are in the reciprocal axes of the conventional cell.", "Our tests of these vibrations against measurement had no crystal with a partly filled 4f shell in the core.", "The values leave out spin–orbit coupling.", "The remaining notes are on the crystal's structure and ground state.", "Nd is calculated as trivalent, with its 4f electrons held in the core, so their moment and levels are left out. Its PAW file is pslibrary's, regenerated with an added f projector that was set by agreement with VASP.", "The gap in r²SCAN is usually too narrow, but the 4f levels that are left out, above all Pr's and Tb's, can really lie inside a wide gap, and make the real one narrower still.", "The ground state's values with spin–orbit coupling are our DFT code's without it, plus the changes that VASP finds in r²SCAN, since our DFT code can't add it with our PAW files that hold 4f electrons in the core."], "caution": "Some of these results are doubtful; see the notes after them.", "structure": {"cell": {"a": 7.678, "b": 5.52, "c": 7.675, "beta": 100.36}, "sites": [["Nd", "4e", 0.1508, 0.2258, 0.3994], ["Sb", "4e", 0.3365, 0.7317, 0.1987], ["O", "4e", 0.1203, 0.5237, 0.1735], ["O", "4e", 0.1729, 0.5032, 0.6298], ["O", "4e", 0.3325, 0.6417, 0.9452], ["O", "4e", 0.4398, 0.0886, 0.7968]], "relaxed_in": "r²SCAN", "starting_structure": "a calculated one from the Materials Project"}, "values": {"conductivity_W_per_m_K": null}, "ground_state": {"method": "r²SCAN", "program": "our DFT code", "energy_above_hull_meV_per_atom": 0, "magnetic_order_without_4f_moments": "none"}, "notes_on_the_results": {"notes": ["The conductivity isn't settled, since the fitted force constants give imaginary phonons, among them one of 13i cm⁻¹ at q = (1/2, 0, 0) (in the Brillouin zone of P2_1/c), with 49% of its kinetic energy on Nd, 32% on Sb and 20% on O, so the crystal may be unstable at 0 K in this method, though the error from the fit or the k-points can be as large in a soft mode.", "With the imaginary modes simply left out, phono3py gives 2.7 W/(m K) at 600 K, as a mean over directions, with principal values from 1.8 to 3.3. That is by relaxation times and tunnelling, and without four-phonon scattering. It may be far off, and counts as no value. In our test in DFT, five real crystals with modes of up to 110i cm⁻¹ came out at 0.3 to 1.9 times their measured conductivities.", "A separate calculation of its harmonic spectrum, by frozen waves, found no imaginary mode at its own wavevectors.", "The remaining notes are on the crystal's structure and ground state.", "Learned potentials relaxed some other structures of this formula and put them higher, and DFT didn't calculate them, so one may still be lower."]}, "run_times": {"this_property": ["Drawing of randomly displaced supercells: 3 s on 4 vCPUs (AMD EPYC).", "Our DFT code, r²SCAN single point, 74 runs: from 8 s (72 atoms, 4 k-points) to 39 s (120 atoms, 2×2×2 k-mesh) on 16 vCPUs (AMD EPYC), summing to 21 min.", "Our DFT code, r²SCAN DFPT permittivity and Born charges with their ground state (24 atoms, 32 k-points, 256-point k-mesh for the field's response in a reduced basis): 4.2 min on 16 vCPUs (AMD EPYC).", "phono3py, harmonic phonons, after a fit of force constants to given forces (24 atoms, 225 q-points): 4.3 min on 16 vCPUs (AMD EPYC).", "phono3py, phonon Boltzmann transport by relaxation times with three-phonon scattering, after a fit of force constants to given forces (24 atoms, 225 q-points): 8.6 min on 16 vCPUs (AMD EPYC).", "Together these used 10 vCPU-hours."]}}